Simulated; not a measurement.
{"material": "amorphous Ge₃₃S₃₇Se₃₀", "family": "infrared chalcogenide glasses", "design": {"base": "S", "second": "Se", "second_percent": 30, "third": "Ge", "third_percent": 33, "fourth": null, "fourth_percent": 0}, "nominal_atomic_percent": {"Ge": 33.0, "S": 37.0, "Se": 30.0}, "method": "One cell of this glass, which learned potentials quenched from the melt and DFT then relaxed. One cell's values scatter about the glass's. The melts were cooled under a load, which was chosen to bring six trial glasses near their measured densities. So fast a quench leaves more disorder than a real glass has, and the composition may really crystallise or unmix. VASP then calculated the cells in r²SCAN+rVV10 at one k-point, without spin. A cell counts as relaxed if no force is over 0.15 eV/Å. A learned potential proposes how the ions follow a strain or a field, and directions in which it slides are pinned. That can leave one cell's modulus a fifth too high. The moduli are Voigt's averages, an upper bound. Neighbours are counted within 0.4 Å of the sum of their covalent radii but not across four-membered rings, and their means are over the atoms. The mean bond length averages each kind of bond's median. The formation energy is from the elements' crystals and molecules, whose runs had their own cutoff and k-meshes, with no correction. The electrons' responses are plain r²SCAN's. The spectrum is of independent electrons on a finer mesh, with the empty bands raised by HSE06's shift. Tauc's line is fitted where α is 100,000 to 400,000 per cm. The index is at 1550 nm, from that spectrum alone. The index leaves out the defects' absorption, below the Tauc gap or under 0.25 eV in r²SCAN. A nearly gapless cell's index can be a fifth from the others'.", "check_against_measurements": {"summary": "Against measurements on chalcogenide films and glasses, this method's mean error, and its root-mean-square error in a change, were: density 3% low and 4% (32 cases, and 1 with no value); Young's modulus 14% low and 20% (32 cases); index 7% high and 11% (18 cases); dielectric constant κ 4% high and 24% (8 cases, and 2 with no value); Tauc gap 22% low and 29% (27 cases). Over amorphous materials of all sorts, they were 1% high and 2% for 50 bond lengths, and 1% high and 13% for 53 coordination numbers. Between like materials the Tauc gap did no better than predicting no change. There were too few cases to judge dielectric constant κ. No formation energy or thermal conductivity was compared.", "properties": {"density": {"bar": "met", "least_change_taken_as_resolved": "10%"}, "Young's modulus": {"bar": "missed, with an error in a change of 20%, against a bar of 13% and 44% for predicting no change", "least_change_taken_as_resolved": "22%"}, "refractive index": {"bar": "missed, with an error in a change of 11%, against a bar of 3.5% and 22% for predicting no change", "least_change_taken_as_resolved": "13%"}, "mean bond length": {"bar": "missed, with an error in a change of 2.7% among films, against a bar of 2% and 22% for predicting no change", "least_change_taken_as_resolved": "4%"}, "mean coordination number": {"bar": "missed, with an error in a change of 13% (15% among films), against a bar of 10% and 69% for predicting no change", "least_change_taken_as_resolved": "17%"}}, "failed": {"Tauc gap, between like materials": "an error in a change of 29%, against a bar of 9% and 24% for predicting no change"}}, "atoms_in_the_cell": {"Ge": 33, "S": 37, "Se": 30}, "density_g_per_cm3": 3.379, "youngs_modulus_gpa": 13.823, "mean_coordination": 2.66, "mean_bond_length_angstrom": 2.301, "formation_energy_ev_per_atom": -0.258, "static_dielectric_constant": 6.455, "refractive_index": 2.196, "tauc_gap_ev": 1.873, "bulk_modulus_gpa": 8.715, "shear_modulus_gpa": 5.593, "electronic_dielectric_constant": 4.763, "hse06_gap_between_levels_at_gamma_ev": 2.245, "failures": [], "structure_from_the_learned_potential": {"cubic_cell_side_angstrom": 14.252, "positions_angstrom": {"Ge": [[10.484, 3.191, 4.133], [11.536, 0.715, 11.128], [10.424, 8.18, 10.333], [5.547, 9.275, 12.779], [4.983, 6.224, 10.849], [2.421, 8.995, 11.915], [2.186, 7.711, 2.48], [13.99, 10.86, 6.596], [8.259, 5.616, 9.779], [0.501, 6.355, 14.087], [12.779, 3.885, 12.395], [8.582, 12.052, 4.445], [5.849, 13.443, 5.574], [4.954, 6.105, 3.696], [10.244, 6.133, 13.116], [5.503, 1.013, 13.71], [13.052, 2.961, 5.519], [13.578, 9.287, 0.539], [8.913, 9.193, 13.456], [0.151, 14.077, 1.717], [1.774, 3.08, 7.508], [10.687, 11.503, 11.232], [11.868, 12.741, 2.706], [3.696, 11.191, 9.784], [6.475, 2.852, 10.852], [3.81, 4.66, 6.145], [14.232, 8.385, 5.167], [11.153, 9.852, 4.603], [2.789, 0.612, 0.59], [8.061, 14.053, 11.645], [12.877, 3.072, 9.001], [7.527, 3.745, 3.64], [2.837, 12.535, 7.374]], "S": [[2.445, 6.184, 0.865], [0.031, 8.778, 7.394], [3.476, 0.851, 12.729], [6.539, 12.474, 3.686], [7.02, 9.99, 0.055], [4.742, 1.046, 1.567], [12.222, 4.67, 10.407], [3.583, 10.461, 7.648], [9.739, 1.081, 12.387], [8.706, 5.1, 11.909], [11.278, 4.352, 13.986], [9.819, 13.441, 3.211], [5.89, 2.493, 4.542], [6.448, 6.816, 9.267], [6.619, 12.114, 7.212], [3.673, 13.383, 9.258], [12.751, 4.387, 7.213], [13.652, 13.618, 3.779], [1.902, 12.867, 1.036], [8.856, 12.428, 10.317], [1.763, 10.805, 10.797], [1.082, 1.832, 1.386], [6.508, 0.694, 10.255], [3.954, 2.676, 7.19], [11.869, 10.526, 2.579], [0.573, 10.46, 4.588], [11.449, 10.027, 9.707], [4.32, 8.133, 3.014], [11.307, 1.563, 5.442], [1.216, 6.777, 4.3], [9.404, 7.414, 0.479], [7.917, 3.492, 9.238], [13.102, 7.021, 1.092], [11.672, 7.374, 11.984], [13.165, 1.698, 12.315], [1.31, 9.575, 1.76], [0.597, 4.441, 12.982]], "Se": [[12.557, 4.192, 3.563], [5.732, 6.889, 12.97], [9.971, 6.709, 8.538], [6.827, 2.934, 13.231], [12.597, 12.855, 11.14], [8.337, 8.736, 11.226], [8.813, 9.709, 4.359], [0.493, 12.779, 7.697], [11.99, 7.682, 4.708], [12.369, 13.648, 0.588], [3.538, 9.788, 13.822], [4.348, 3.939, 10.642], [6.674, 5.432, 2.233], [8.689, 12.737, 6.77], [9.116, 2.574, 2.318], [6.887, 13.337, 13.566], [7.093, 1.228, 5.931], [11.276, 1.344, 8.855], [1.919, 5.433, 7.355], [5.773, 10.452, 10.662], [3.492, 13.571, 5.353], [10.564, 10.89, 13.523], [3.057, 7.444, 10.202], [8.969, 4.55, 5.349], [0.932, 2.013, 5.542], [0.307, 8.185, 12.488], [0.82, 2.25, 9.49], [5.615, 6.166, 5.991], [3.321, 4.392, 3.815], [11.663, 11.374, 6.347]]}}, "structure_relaxed_by_dft": {"cubic_cell_side_angstrom": 14.301, "positions_angstrom": {"Ge": [[10.509, 3.176, 4.146], [11.558, 0.726, 11.164], [10.44, 8.216, 10.366], [5.575, 9.304, 12.797], [5.014, 6.244, 10.9], [2.44, 8.997, 11.949], [2.209, 7.722, 2.496], [14.046, 10.925, 6.589], [8.296, 5.64, 9.824], [0.497, 6.375, 14.15], [12.809, 3.907, 12.439], [8.617, 12.098, 4.486], [5.9, 13.507, 5.615], [4.967, 6.109, 3.713], [10.28, 6.172, 13.162], [5.519, 1.006, 13.747], [13.091, 2.949, 5.539], [13.653, 9.325, 0.551], [8.943, 9.231, 13.505], [0.139, 14.146, 1.739], [1.773, 3.093, 7.548], [10.699, 11.563, 11.267], [11.906, 12.798, 2.742], [3.71, 11.216, 9.797], [6.501, 2.865, 10.893], [3.804, 4.668, 6.168], [0.006, 8.442, 5.158], [11.206, 9.904, 4.607], [2.795, 0.616, 0.596], [8.08, 14.12, 11.663], [12.923, 3.092, 9.046], [7.53, 3.719, 3.658], [2.866, 12.579, 7.379]], "S": [[2.444, 6.189, 0.877], [0.023, 8.832, 7.39], [3.485, 0.852, 12.776], [6.569, 12.515, 3.713], [7.035, 10.015, 0.046], [4.771, 1.014, 1.563], [12.27, 4.707, 10.445], [3.592, 10.489, 7.654], [9.754, 1.099, 12.424], [8.782, 5.086, 11.935], [11.309, 4.387, 14.039], [9.851, 13.498, 3.238], [5.902, 2.49, 4.595], [6.477, 6.838, 9.311], [6.654, 12.178, 7.261], [3.683, 13.415, 9.288], [12.801, 4.389, 7.238], [13.703, 13.664, 3.806], [1.878, 12.923, 1.022], [8.875, 12.493, 10.33], [1.777, 10.805, 10.821], [1.096, 1.845, 1.407], [6.512, 0.705, 10.278], [3.957, 2.683, 7.228], [11.93, 10.579, 2.574], [0.602, 10.523, 4.582], [11.468, 10.076, 9.75], [4.355, 8.139, 3.004], [11.34, 1.551, 5.468], [1.245, 6.804, 4.329], [9.435, 7.446, 0.482], [7.938, 3.506, 9.277], [13.144, 7.057, 1.101], [11.706, 7.423, 12.021], [13.189, 1.711, 12.356], [1.338, 9.598, 1.784], [0.58, 4.445, 13.061]], "Se": [[12.592, 4.186, 3.584], [5.764, 6.916, 13.016], [9.996, 6.743, 8.564], [6.843, 2.936, 13.278], [12.616, 12.909, 11.18], [8.354, 8.749, 11.281], [8.864, 9.751, 4.367], [0.517, 12.838, 7.694], [12.054, 7.732, 4.69], [12.379, 13.755, 0.633], [3.565, 9.794, 13.856], [4.371, 3.963, 10.709], [6.696, 5.432, 2.261], [8.738, 12.771, 6.808], [9.129, 2.555, 2.332], [6.896, 13.378, 13.574], [7.174, 1.228, 5.939], [11.319, 1.357, 8.891], [1.908, 5.45, 7.379], [5.791, 10.458, 10.67], [3.53, 13.638, 5.374], [10.597, 10.935, 13.554], [3.074, 7.441, 10.239], [8.984, 4.538, 5.358], [0.93, 2.008, 5.584], [0.319, 8.2, 12.543], [0.818, 2.262, 9.537], [5.615, 6.176, 6.017], [3.317, 4.403, 3.833], [11.723, 11.458, 6.331]]}}, "run_times": ["melt and quench on a learned NEP in LAMMPS, and an anneal on PET-MAD-S 1.6, 6 runs (100 atoms): 720 to 1,235 s each on 4 vCPUs (AMD EPYC, Intel Xeon).", "r²SCAN+rVV10 relaxation in VASP, 6 runs (100 atoms): 229 to 3,378 s each on 16 vCPUs (AMD EPYC, Intel Xeon).", "r²SCAN response to a field in VASP, 4 runs (100 atoms): 1,514 to 2,104 s each on 16 vCPUs (AMD EPYC).", "r²SCAN+rVV10 force constants in VASP, 4 runs (100 atoms): 497 to 1,105 s each on 16 vCPUs (AMD EPYC, Intel Xeon).", "r²SCAN+rVV10 elastic constants in VASP, 6 runs (100 atoms): 899 to 1,704 s each on 16 vCPUs (AMD EPYC).", "HSE06 levels in VASP, 4 runs (100 atoms): 143 to 253 s each on 16 vCPUs (AMD EPYC, Intel Xeon).", "r²SCAN optical spectrum in VASP, 4 runs (100 atoms): 354 to 770 s each on 16 vCPUs (AMD EPYC, Intel Xeon)."]}